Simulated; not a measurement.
{"formula": "Y4Al2S", "space_group": "C2/m", "property": "Bader charges", "method": {"name": "r²SCAN, with Bader's analysis of the density", "program": "our DFT code", "known_error": "In our tests on over 100 crystals, our DFT code's and VASP's mean charges of an element differed by 0.01 e in the median, and by about 0.3 e at most, in perchlorates, where our DFT code's match a calculation with all the electrons."}, "notes": ["Sites are numbered by element in the order of the structure's list, and are given only where an element's atoms differ by 0.05 e or more.", "A Bader charge is not an oxidation state: in a salt it's usually smaller, and in an alloy it also counts how the atoms share the space.", "Our own script averages the atoms' charges, and gives any maximum of the density on a bond between two like atoms of a non-metal or metalloid to those atoms.", "Electrons between the atoms, as in an electride, count as an atom's unless the density has a maximum there."], "caution": "The crystal's structure or ground state is in some doubt; see the notes after the results.", "structure": {"cell": {"a": 12.761, "b": 3.927, "c": 8.752, "beta": 125.4}, "sites": [["Y", "4i", 0.0967, 0, 0.3737], ["Y", "4i", 0.331, 0, 0.9221], ["Al", "4i", 0.3874, 0, 0.3302], ["S", "2a", 0, 0, 0]], "relaxed_in": "r²SCAN", "starting_structure": "a calculated one from the Alexandria database"}, "values": {"mean_charges_e": {"Y": 1.33, "Al": -1.78, "S": -1.77}, "charges_of_unlike_sites_e": {"Y1": 1.29, "Y2": 1.38}, "mean_basin_volumes_Å3": {"Y": 20.3, "Al": 35.5, "S": 26.5}}, "ground_state": {"method": "r²SCAN", "program": "our DFT code", "energy_above_hull_meV_per_atom": 24, "magnetic_order": "antiferromagnetic"}, "notes_on_the_results": {"notes": ["The remaining notes are on the crystal's structure and ground state.", "Only some starts reach its moments, and DFT often gives such a metal moments that the real one lacks, so this one's may not be real."]}, "run_times": {"this_property": ["Our DFT code, r²SCAN single point with Bader charges (14 atoms, 270 k-points, spin-polarised): 49 s on 16 vCPUs (AMD EPYC)."]}}